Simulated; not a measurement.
{"formula": "RbAgPtCl6", "space_group": "P312", "property": "band gap", "method": {"name": "HSE06, without phonons or spin–orbit coupling, but for the values that name the coupling", "program": "dft", "known_error": "We have no test on such crystals, and in our tests on nine compounds of Pd, Pt or Ir without moments, none an oxide, fluoride or chloride, HSE06 missed the measured gap by 0.3 eV on average, either way."}, "notes": ["If this gap lies between the filled and the empty d levels of Pt, excitations within that shell can absorb light far below it.", "HSE06's band edges were sought on its k-mesh, at points where the ground state's bands lie at or near their edges, and where its own levels pointed to a narrower gap. So a place that symmetry doesn't fix is usually taken from those bands, and is only rough.", "The change that spin–orbit coupling makes to the gap is from HSE06 made self-consistent with it.", "Coordinates of k are in the reciprocal axes of the conventional cell."], "structure": {"cell": {"a": 6.709, "c": 6.82}, "sites": [["Rb", "1a", 0, 0, 0], ["Ag", "1d", "1/3", "2/3", 0.5], ["Pt", "1f", "2/3", "1/3", 0.5], ["Cl", "6l", 0.3892, 0.0446, 0.6976]], "relaxed_in": "r²SCAN+rVV10", "starting_structure": "a calculated one from the Alexandria database"}, "values": {"band_gap_eV": 2.67, "gap_type": "indirect", "valence_top_at": "near k = (0.33, 0.33, 0.11)", "conduction_bottom_at": "near k = (0.67, −0.33, 0.22)", "least_direct_gap_eV": 2.73, "least_direct_gap_at": "near k = (0.67, −0.33, 0.11)", "band_gap_with_spin_orbit_eV": 2.7, "least_direct_gap_with_spin_orbit_eV": 2.76}, "ground_state": {"method": "r²SCAN+rVV10", "program": "dft", "energy_above_hull_meV_per_atom": 87, "band_gap_eV": 1.5, "band_gap_with_spin_orbit_eV": 1.51, "magnetic_order": "none"}, "run_times": {"this_property": ["HSE06 single point with band energies, 2 runs (9 atoms): 15 s (3×3×3 k-mesh, bands at 3 k-points) and 57 s (4×4×4 k-mesh, bands at 4 k-points) on 16 vCPUs.", "HSE06+SOC single point with band energies (9 atoms, 3×3×3 k-mesh, bands at 3 k-points): 4.1 min on 16 vCPUs (Intel Xeon).", "Together these used 85 vCPU-minutes."]}}